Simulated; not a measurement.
{"property": "capture of carriers at a defect's level", "host": "crystalline InGaZnO₄, with Ga and Zn ordered in rows", "formula": "InGaZnO4", "space_group": "P2/m", "defect": "a vacancy of O next to a vacancy of Zn", "symbol": "v_O–v_Zn", "level": "(+1/0)", "lies_on": "site 1 of O's 4 kinds (2 Ga and 2 Zn at a mean 1.99 Å in the crystal)", "series": ["Capture at the levels of v_O–v_Zn in crystalline InGaZnO₄, with Ga and Zn ordered in rows", "Capture at the (+1/0) level of v_O in crystalline InGaZnO₄, with Ga and Zn ordered in rows, alone and with a neighbouring defect", "Capture at the (+1/0) level of v_Zn in crystalline InGaZnO₄, with Ga and Zn ordered in rows, alone and with a neighbouring defect"], "method": "Every value is calculated by DFT, and not measured, in our plane-wave PAW DFT code. Each is under its method's name: the screened hybrid HSE06; DD-r²SCAN, which is r²SCAN with a share of 1/ε∞ = 0.247 of unscreened exact exchange; the middle-range hybrid HISS; or plain r²SCAN, whose gap is too narrow. The cell has 168 sites, on r²SCAN's lattice, with one mean-value k-point and smooth cutoffs centred on 510 eV (HSE06 and HISS) and 540 eV (DD-r²SCAN and r²SCAN). Each charge's start came from a search of many sites, shapes and spins in r²SCAN and HSE06, on an earlier build, or from further HSE06 relaxations that bettered it. HSE06 relaxed those starts. To find two states that a downhill path joins, one charge's structure is then given the other charge and relaxed. Each method relaxed both states at those spins, and followed each along the line through the minima, with closed shells kept unpolarised. Lower electronic states were searched for at both minima's structures, and not at the other points. The points take a looser SCF tolerance than the default, which moved a test's energy by under 0.2 meV. Where the carrier leaves its orbital on the defect, the difference of the two curves is extended as a straight line. Levels have Kumagai and Oba's correction (Phys. Rev. B 89, 195205), and count from that method's own band edges. The ions beyond the cell are added, as a second vibration that a point charge displaces, to the relaxation energies, Huang–Rhys factors, light, barriers and cross-sections. Cross-sections follow Alkauskas, Yan and Van de Walle (Phys. Rev. B 90, 075202), on each method's anharmonic curves. All take HSE06's electron–phonon coupling with the bands within 26 meV of the edge, uncorrected for the cell's charge, and a point charge's Sommerfeld factor at HSE06's harmonic mean mass. That analysis is by our own code. There is no spin–orbit coupling, dispersion term, vibrational entropy or narrowing of the gap by vibrations.", "lab_check": {"result": "This kind missed most of the marks that were set before it was compared with measurements. Only its levels passed. The figures are HSE06's, mostly for Si, Ge and GaN, and no gate oxide or silicon nitride was checked.", "levels": "Passed in HSE06 and DD-r²SCAN, and missed in the other two. 55 of 57 were found, and missed by 0.13 eV on average (10% of the gap), and by up to 0.67. DD-r²SCAN's missed by 0.13, HISS's by 0.18 and r²SCAN's by 0.28. Differences within a host missed by 0.14 eV, which is 90% of their mean size, though those over 0.2 eV had the right sign in 93% of pairs. The only three in oxides (Ga₂O₃ and ZnO) were all about 0.4 eV too shallow (34 to 71% of their depth). HSE06's gaps of GaN and AlN are 8% too narrow, and the other hybrids' 5 to 16% too wide. Oxides' gaps may be further off.", "relaxation_energies": "Missed. 20 were too large by 0.17 eV on average (53% of the measured mean), as an offset and not a factor, and the other hybrids' were larger still. In GaN about 0.07 eV of that comes from how the measured ones are defined. Changes within a host were good to 28%, and those over 0.1 eV had the right sign in 96% of pairs. Ten phonon energies were 37% too low, largely as they leave out the ions beyond the cell.", "light": "Missed. All 16 energies were too low, by 0.45 eV on average (17%; DD-r²SCAN's missed by 12% and HISS's by 11%) and by up to 1.3 in ZnO, though changes over 0.2 eV within a host all had the right sign. Ten widths in GaN were within 11% on average, but their order was unreliable.", "cross_sections": "Missed badly. 30 of 44 got a value. The 16 that release under three times their relaxation energy were off by a median factor of 10, and by up to 10⁵. The other 14 were off by a median factor of about 6,000, and by up to 10¹⁰ or more, nearly all too low, as were all 7 at attractive centres.", "barriers": "Missed. The cross-sections' own had a value for only 11, which missed by 0.02 eV on average, or as much as their size. Of the 16 classical barriers on the curves, 8 were under 0.1 eV, and the rest were 0.12 to 2.3 eV. So a high barrier or a small cross-section here doesn't show that the real capture is slow."}, "known_error": "A random sample, of 69 levels of 25 defects, was repeated in HSE06 in a cell about twice as large, at one k-point. In gaps over 2 eV the levels moved by 0.3% of the gap on average, the relaxation energies by 1.5% of their mean and the barriers by 5% of theirs. In narrower gaps those were 1.3%, 7% and 27%, the last mostly in a few cases. Cross-sections typically moved under twofold, but at worst by over 10⁵ (in Ge). By the later, fuller set of those repeats, about one in nine distances between the minima, and one in seven Huang–Rhys factors, moved by 10% or more. Searching 26 crossings in all coordinates changed their barriers by about 20% of their mean, and lowered 5 by over 0.1 eV. In a small cell, VASP's HSE06 repeated 172 sums of the two relaxation energies to 0.3% of their mean in the wider gaps, and to 0.5% in the narrower. In one more it ended in another electronic state, and was 55% higher. A barrier that rests on an extended curve is rough. Searching 61 defects again, with three times the random moves, found a lower state at 7 of their 183 stable charges (4%).", "definitions": "Q is the mass-weighted distance along the straight line from the higher charge's minimum (x = 0) to the lower's (x = 1). A charge's relaxation energy is its energy at the other's structure above its own minimum. Its phonon energy is from the cell's curvature along Q about that minimum, and its Huang–Rhys factor counts the phonons in its relaxation. A barrier on the curves is the least classical energy at which the two states meet, with the carrier at its band's edge. Tunnelling or a crossing off the line can make a real activation energy far lower, and a repulsive centre's field adds to it. Marcus's is (released − λ)²/4λ, for the mean relaxation energy λ, where the two are within twofold. A capture is inverted if it releases more than the final charge's relaxation energy. Light's energies are vertical ones, between the level and that band's edge. They're given where they lie in the gap and both charges keep the carrier on the defect, and don't show that it glows. A width is at half height, for a Gaussian. It takes one vibration along the line for all those in the cell, and so is narrower than they would give wherever soft and stiff ones both take part. A cross-section is for direct capture by many phonons alone, into one final structure, and is the coefficient over √(3kT/m), with the density-of-states mass. It leaves out capture through excited or hydrogen-like states, other vibrations, Auger capture and light, so a real one can be far larger. The carrier is taken to be in its band, though many oxides trap holes by themselves. A host's atom between the sites, with an empty site beside it, has sometimes just swung aside by about 1 Å, with its bonds whole. A small v is a vacancy.", "notes_with_values_in_HSE06_unless_they_name_another_method": ["Some of these results are doubtful; see the notes after them."], "band_gap_eV": {"HSE06": 3.02, "DD-r²SCAN": 4.08, "HISS": 4.04, "r²SCAN": 1.79}, "level_above_valence_band_eV": {"HSE06": 0.57, "DD-r²SCAN": 1.21, "HISS": 1.1, "r²SCAN": 0.0}, "distance_between_the_minima_u½Å": {"HSE06": 2.59, "DD-r²SCAN": 2.76, "HISS": 2.85, "r²SCAN": 0.98}, "longest_move_of_an_atom_Å": {"HSE06": 0.11, "DD-r²SCAN": 0.12, "HISS": 0.12, "r²SCAN": 0.04}, "part_of_each_relaxation_energy_from_ions_beyond_the_cell_eV": 0.26, "states": [{"charge": 1, "net_spin_μB": 1, "structure_in_HSE06": "A 5-fold site of Zn is empty. A 4-fold site of O is empty. The two empty sites are 1.98 Å apart.", "relaxation_is_a_rough_one_from_an_extended_curve_in": "r²SCAN", "relaxation_energy_eV": {"HSE06": 0.72, "DD-r²SCAN": 1.0, "HISS": 1.17, "r²SCAN": 0.38}, "phonon_energy_meV": {"HSE06": 28, "DD-r²SCAN": 30, "HISS": 30, "r²SCAN": 32}, "Huang_Rhys_factor": {"HSE06": 20.0, "DD-r²SCAN": 29.0, "HISS": 34.0, "r²SCAN": 7.3}}, {"charge": 0, "net_spin_μB": 0, "structure_in_HSE06": "A 5-fold site of Zn is empty. A 4-fold site of O is empty. The two empty sites are 1.98 Å apart.", "relaxation_energy_eV": {"HSE06": 1.08, "DD-r²SCAN": 1.22, "HISS": 1.31, "r²SCAN": 0.41}, "phonon_energy_meV": {"HSE06": 33, "DD-r²SCAN": 34, "HISS": 35, "r²SCAN": 37}, "Huang_Rhys_factor": {"HSE06": 28.0, "DD-r²SCAN": 32.0, "HISS": 34.0, "r²SCAN": 7.9}}], "electron_capture": {"reaction": "v_O–v_Zn(+1) + e⁻ → v_O–v_Zn(0)", "centre": "attractive", "energy_released_eV": {"HSE06": 2.45, "DD-r²SCAN": 2.88, "HISS": 2.94, "r²SCAN": 1.79}, "Marcus's_barrier_eV": {"HSE06": 0.67, "DD-r²SCAN": 0.7, "HISS": 0.59, "r²SCAN": 1.22}, "emitted_light_eV": {"HSE06": 1.37, "DD-r²SCAN": 1.66, "HISS": 1.64, "r²SCAN": 1.37}, "its_width_at_0_K_eV": {"HSE06": 0.51, "DD-r²SCAN": 0.52, "HISS": 0.54, "r²SCAN": 0.37}, "absorbed_light_that_frees_the_carrier_eV": {"DD-r²SCAN": 3.88}, "doubts_on_the_cross_section": "With the coupling at v_O–v_Zn(0) instead, HSE06 gives 9.1e-20 cm², though that coupling may be another orbital's. An attractive centre often captures much faster through its hydrogen-like states.", "direct_multiphonon_cross_section_at_300_K_cm²": {"HSE06": 1e-18, "DD-r²SCAN": 2.6e-20, "HISS": 6.7e-20, "r²SCAN": 4.2e-22}, "its_range_among_the_hybrids_in_decades": 1.6, "in_HSE06": {"coupling_eV_per_u½Å": 0.05, "coupling_taken_at": "v_O–v_Zn(+1)", "Sommerfeld_factor_at_300_K": 6.9, "coefficient_at_300_K_cm³_per_s": 2.3e-11, "cross_section_cm²": {"150 K": 8.1e-20, "450 K": 7.4e-18}, "its_activation_energy_near_300_K_eV": 0.12}}, "hole_capture": {"reaction": "v_O–v_Zn(0) + h⁺ → v_O–v_Zn(+1)", "centre": "neutral", "energy_released_eV": {"HSE06": 0.57, "DD-r²SCAN": 1.21, "HISS": 1.1, "r²SCAN": 0.0}, "barrier_rests_on_an_extended_curve_in": "HSE06, DD-r²SCAN and r²SCAN", "barrier_on_the_curves_eV": {"HSE06": 0.02, "DD-r²SCAN": 0.01, "HISS": 0.0, "r²SCAN": 0.09}, "Marcus's_barrier_eV": {"HSE06": 0.03, "DD-r²SCAN": 0.0, "HISS": 0.0, "r²SCAN": 0.1}, "emitted_light_eV": {"DD-r²SCAN": 0.2}, "absorbed_light_that_frees_the_carrier_eV": {"HSE06": 1.65, "DD-r²SCAN": 2.42, "HISS": 2.41, "r²SCAN": 0.42}, "doubts_on_the_cross_section": "A value over 2.1e-14 cm² passes what s-wave scattering allows at 300 K, so it only shows that the capture is very fast.", "direct_multiphonon_cross_section_at_300_K_cm²": {"HSE06": 2.5e-14, "DD-r²SCAN": 4.5e-14, "HISS": 4.9e-14, "r²SCAN": 1.8e-16}, "its_range_among_the_hybrids_in_decades": 0.3, "in_HSE06": {"coupling_eV_per_u½Å": 0.042, "coupling_taken_at": "v_O–v_Zn(+1)", "Sommerfeld_factor_at_300_K": 1.0, "coefficient_at_300_K_cm³_per_s": 2.1e-07, "cross_section_cm²": {"150 K": 3.6e-14, "450 K": 2e-14}, "its_activation_energy_near_300_K_eV": -0.01}}, "agreement_between_methods": {"the_level_lies": {"in the gap's lower half": "HSE06, DD-r²SCAN, HISS and r²SCAN"}, "the_lower_barrier_on_the_curves_is": {"the hole's": "HSE06, DD-r²SCAN, HISS and r²SCAN"}, "the_electron's_capture_is": {"inverted": "HSE06, DD-r²SCAN, HISS and r²SCAN"}, "the_hole's_capture_is": {"not inverted": "HSE06, HISS and r²SCAN", "inverted": "DD-r²SCAN"}, "range_of_λ_among_the_hybrids_as_percent_of_its_mean": 31}, "atoms_in_HSE06": {"orbital_that_takes_the_carrier": "By Löwdin's projections at x = 0.5 and one k-point, which can make like atoms differ, it has 63% on O1 (mostly p), 8% on O3 (mostly p) and 8% on O9 (mostly p), and 4% on the half of the atoms that is furthest from the defect.", "bonds_and_near_distances_that_change_most_Å_from_+1_to_0": ["In1–O1 2.223 → 2.081", "O1–O3 3.004 → 3.136", "In2–O1 2.219 → 2.095", "O1–In3 2.207 → 2.084", "O1–O2 3.146 → 3.240", "O3–O2 3.577 → 3.664", "Zn2–O3 2.197 → 2.135", "O9–Zn3 2.031 → 1.975", "Zn4–O10 2.402 → 2.347"], "shortest_distances_between_a_vacancy's_neighbours_Å": ["O–O 2.78 → 2.79 (2.72 in the perfect crystal)", "O–O 3.03 → 3.04 (2.92 in the perfect crystal)", "O–O 3.00 → 3.14 (2.97 in the perfect crystal)", "O–O 3.15 → 3.24 (3.07 in the perfect crystal)", "Ga–Ga 3.44 → 3.44 (3.08 in the perfect crystal)", "Ga–Zn 3.46 → 3.46 (3.19 in the perfect crystal)"], "columns": "atom | place at x = 0, in Å from the defect's middle | move to x = 1, in Å | moments at x = 0 and 1, in μB | Bader charges likewise", "nearest_atoms": ["O1 | -0.07 -1.00 -2.15 | 0.00 0.02 -0.06 | 0.79 0.00 | -0.79 -1.26", "O2 | 1.75 -1.91 0.24 | 0.03 -0.01 0.03 | 0.02 0.00 | -1.31 -1.31", "O3 | -1.82 -2.02 0.07 | -0.06 -0.03 0.06 | 0.04 0.00 | -1.30 -1.32", "Ga1 | 1.89 2.03 -0.10 | 0.00 -0.01 0.00 | 0.00 0.00 | 1.94 1.93", "Zn1 | -1.90 1.98 -0.17 | 0.00 -0.01 -0.01 | 0.00 0.00 | 1.33 1.32", "O4 | 1.45 1.80 1.78 | -0.01 -0.01 0.00 | 0.00 0.00 | -1.33 -1.33", "Ga2 | -0.02 0.91 2.52 | 0.00 -0.01 0.00 | 0.00 0.00 | 1.96 1.95", "O5 | 0.05 -0.87 2.17 | 0.00 -0.01 0.01 | 0.00 0.00 | -1.32 -1.32", "O6 | -1.52 1.87 1.93 | 0.00 0.00 0.01 | 0.00 0.00 | -1.33 -1.33", "O7 | 1.56 1.86 -1.92 | 0.02 0.00 0.00 | 0.00 0.00 | -1.33 -1.33", "Zn2 | -1.63 -1.91 2.26 | -0.01 -0.01 -0.01 | 0.00 0.00 | 1.37 1.37", "In1 | -0.06 0.98 -3.17 | 0.01 -0.10 0.03 | 0.01 0.00 | 1.98 1.97", "In2 | 1.67 -1.97 -3.12 | -0.08 0.06 0.04 | 0.01 0.00 | 1.98 1.97", "In3 | -1.76 -1.98 -3.19 | 0.07 0.05 0.06 | 0.01 0.00 | 1.99 1.97", "O8 | -1.74 -3.88 2.10 | 0.01 -0.01 0.03 | 0.00 0.00 | -1.34 -1.34", "O9 | 1.59 -0.03 -4.08 | 0.08 0.04 -0.07 | 0.06 0.00 | -1.27 -1.31", "Zn3 | 1.61 -0.02 -6.11 | 0.01 0.00 -0.01 | 0.00 0.00 | 1.36 1.35", "Zn4 | -3.37 0.91 -8.81 | -0.01 0.01 0.00 | 0.00 0.00 | 1.35 1.35", "O10 | -3.29 0.94 -6.41 | -0.02 0.01 -0.05 | 0.00 0.00 | -1.34 -1.34"]}, "curves_in_HSE06": {"columns": "x | Q in u½Å | the cell's energy in eV above its own minimum, of v_O–v_Zn(+1) | of v_O–v_Zn(0). Brackets mark a point that the curve leaves out, as one charge's electrons are changing their state there or before it, and a dash one that wasn't obtained.", "points": ["-2.05 | -5.31 | 2.591 | 6.273", "-1.49 | -3.86 | 1.393 | 4.476", "-0.97 | -2.51 | 0.597 | 2.944", "-0.48 | -1.24 | 0.146 | 1.731", "0.00 | 0.00 | 0.000 | 0.824", "0.25 | 0.65 | 0.039 | 0.473", "0.50 | 1.29 | 0.149 | 0.215", "0.75 | 1.94 | 0.306 | 0.055", "1.00 | 2.59 | (0.458) | 0.000", "1.40 | 3.63 | (0.706) | 0.150", "1.80 | 4.65 | (1.185) | 0.614", "2.19 | 5.66 | – | 1.416", "2.58 | 6.69 | – | 2.619"]}, "host_crystal": {"primitive_cell_Å": ["6.6346 0.0248 0.0275", "-1.6479 2.8543 0.0000", "1.6985 0.9806 8.6074"], "supercell_matrix": [[-2, -3, 1], [0, 3, -1], [-1, -3, -1]], "nearest_image_Å": 13.2, "means_over_directions_in_r²SCAN": {"optical_permittivity": 4.05, "static_permittivity": 11.9, "mean_longitudinal_optical_phonon_meV": 70}, "masses_of_one_band_and_valley_in_HSE06": {"electron": {"density_of_states": 0.25, "harmonic_mean": 0.25}, "hole": {"density_of_states": 2.1, "harmonic_mean": 1.7}}}, "notes_on_the_results": {"notes_with_values_in_HSE06_unless_they_name_another_method": ["v_O–v_Zn(+1) is never the lowest charge (a negative U), by at least 0.17 eV: +2 and 0 are equal at 0.74 eV from the valence band's edge.", "In HSE06 and DD-r²SCAN the carrier changes its orbital on the defect between the minima. The curves keep to one orbital, so barriers beyond that change are less sure."]}, "run_times": ["HSE06 relaxation and search for lower electronic states in our DFT code, 3 runs (166 atoms): 22 to 28 s each on one H100.", "HSE06 in our DFT code: both charges' relaxations, the points of both curves, and the searches for lower electronic states (166 atoms): 214 s on one H100.", "HSE06 relaxation of the perfect supercell, and band edges in the primitive cell, in our DFT code (168 atoms): 20 s on one H200.", "HSE06 electron–phonon couplings with the band edges in our DFT code (166 atoms): 170 s on one H100.", "DD-r²SCAN in our DFT code: both charges' relaxations, the points of both curves, and the searches for lower electronic states (166 atoms): 292 s on one H100.", "DD-r²SCAN relaxation of the perfect supercell, and band edges in the primitive cell, in our DFT code (168 atoms): 27 s on one H200.", "HISS in our DFT code: both charges' relaxations, the points of both curves, and the searches for lower electronic states (166 atoms): 278 s on one H100.", "HISS relaxation of the perfect supercell, and band edges in the primitive cell, in our DFT code (168 atoms): 41 s on one H200.", "r²SCAN in our DFT code: both charges' relaxations, the points of both curves, and the searches for lower electronic states (166 atoms): 1,205 s on 32 vCPUs (AMD EPYC 9755).", "r²SCAN relaxation of the perfect supercell, and band edges in the primitive cell, in our DFT code (168 atoms): 18 s on 32 vCPUs (AMD EPYC)."]}